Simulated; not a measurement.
{"formula": "Fe5RuAl6", "space_group": "P2/m", "property": "relaxed structure and formation energy", "method": {"name": "r²SCAN", "program": "dft", "known_error": "On magnetic metals in our tests, it missed measured formation enthalpies by 0.08 eV per atom and volumes by 2% on average. Its competing phases and elements may have used any of our builds. Put on one zero, their energies agreed within 0.13 meV per atom in nine of ten, but about one magnetic run in fifty ended in another state."}, "notes": ["A learned potential took the relaxation's first steps, and DFT finished it. No distortion of lower symmetry was looked for, except any that an order of spins or orbitals brings, so the crystal may be unstable against one.", "The hull is built from a list of measured and predicted phases of these elements, in the same method. Most of those were relaxed by a learned potential and then loosely by DFT, which in a few left the potential's cell as it was.", "In our tests the cohesive energies of 22 transition metals missed by 0.4 eV per atom on average, and a compound carries its elements' errors in proportion.", "The states at the Fermi level are averaged over about 0.1 eV.", "A label such as Fe1 counts that element's sites, in the structure's order.", "The formation energy is relative to ferromagnetic bcc Fe, hcp Ru and fcc Al.", "Our list of phases has no other structure of this formula, so none was compared.", "r²SCAN puts the magnetic metals Cr, Fe and Co too low in energy beside many of their compounds, so one that has been made can seem unstable, most of all where that element is among its competing phases. In our tests, the formation energies of CoSb, Co₂P, Zr₂Co, HfCo₂, FeGe, FeSi and Cr₃Si lay about 0.1 to 0.2 eV per atom above measured ones, but those of Pt's alloys with Cr or Fe (CrPt₃, FePt, FePt₃ and Fe₃Pt) lay about as far below.", "r²SCAN can give a metal moments that are too large, or that the real one lacks, and can choose the wrong order."], "values": {"formation_energy_eV_per_atom": -0.29, "energy_above_hull_meV_per_atom": 81, "cohesive_energy_eV_per_atom": 4.55, "band_gap_eV": 0.0, "states_at_fermi_level_per_eV_per_atom": 0.36, "unenhanced_sommerfeld_coefficient_mJ_per_K2_per_mol_of_atoms": 0.84, "density_g_per_cm3": 6.02, "volume_Å3_per_atom": 12.47, "magnetic_order": "antiferromagnetic", "kind_of_order_is_decided_in_this_method": true, "net_moment_μB_per_formula_unit": 0.0, "dimensions_of_bonding": 3, "is_polar": false, "nearest_neighbours_Å": {"Fe–Fe": 2.44, "Fe–Al": 2.45, "Ru–Al": 2.49}, "neighbours": {"Fe1": "8 Al (4 at 2.45 and 4 at 2.49 Å), 4 Fe (2 at 2.97 and 2 at 2.99 Å) and 2 Ru at 2.98 Å", "Fe2": "6 Fe (1 at 2.44 and 5 at 2.97 to 3.06 Å) and 8 Al (2 at 2.50, 4 at 2.53 and 2 at 2.60 Å)", "Fe3": "3 Fe (1 at 2.45 and 2 at 2.98 Å), 8 Al at 2.54 to 2.66 Å and 2 Ru at 2.96 and 2.98 Å", "Ru": "8 Al (4 at 2.49 and 4 at 2.56 Å) and 6 Fe (2 at 2.96 and 4 at 2.98 Å)", "Al1": "6 Fe (2 at 2.49, 2 at 2.60 and 2 at 2.66 Å), 2 Ru at 2.56 Å and 5 Al (2 at 2.81, 2 at 2.85 and 1 at 2.86 Å)", "Al2": "7 Fe at 2.45 to 2.57 Å, 1 Ru at 2.49 Å and 4 Al at 2.77 to 2.92 Å"}, "lowest_mixture_of_other_formulas": [{"formula": "Fe2Al", "space_group": "P-3m1", "share_of_atoms": 0.4, "formation_energy_eV_per_atom": -0.227, "structure_is_from": "Alexandria"}, {"formula": "Fe3Al4", "space_group": "C2/m", "share_of_atoms": 0.35, "formation_energy_eV_per_atom": -0.251, "structure_is_by_analogy": true}, {"formula": "RuAl2", "space_group": "Fddd", "share_of_atoms": 0.25, "formation_energy_eV_per_atom": -0.769, "structure_is_from": "the Materials Project"}], "energy_above_that_mixture_meV_per_atom": 81}, "structure": {"cell": {"a": 4.072, "b": 5.957, "c": 6.371, "beta": 104.43}, "sites": [["Fe", "1a", 0, 0, 0], ["Fe", "2m", 0.3596, 0, 0.6479], ["Fe", "2n", 0.3603, 0.5, 0.6492], ["Ru", "1b", 0, 0.5, 0], ["Al", "2j", 0.5, 0.2405, 0], ["Al", "4o", 0.131, 0.2451, 0.3194]], "relaxed_in": "r²SCAN", "before_relaxation": {"source": "a calculated one from the Alexandria database", "space_group": "P2/m", "cell": {"a": 4.076, "b": 5.928, "c": 6.389, "beta": 106.08}, "sites": [["Fe", "1a", 0, 0, 0], ["Fe", "2m", 0.3547, 0, 0.6518], ["Fe", "2n", 0.3574, 0.5, 0.6452], ["Ru", "1b", 0, 0.5, 0], ["Al", "2j", 0.5, 0.2402, 0], ["Al", "4o", 0.1354, 0.2421, 0.3245]]}}, "run_times": {"relaxation_and_ground_state": ["The learned potential PET-OMat, first guess at the structure, which DFT may not use (12 atoms): 13 s on 4 vCPUs (AMD EPYC).", "r²SCAN single point (12 atoms, 60 k-points, spin-polarised): 3.5 min on 4 vCPUs (AMD EPYC).", "r²SCAN single point, 2 runs (spin-polarised, light settings): 2.1 min (12 atoms, 270 k-points) and 4.5 min (24 atoms, 160 k-points) on 16 vCPUs (AMD EPYC).", "r²SCAN relaxation, 9 runs (spin-polarised): from 29 s (12 atoms, 216 k-points, 10 steps) to 89 s (24 atoms, 120 k-points, 6 steps) on 16 vCPUs (AMD EPYC), summing to 7.8 min.", "r²SCAN single point (12 atoms, 300 k-points, light settings): 16 s on 4 vCPUs (AMD EPYC).", "r²SCAN single point, 47 runs (spin-polarised): from 9 s (12 atoms, 300 k-points, light settings) to 2.2 min (24 atoms, 150 k-points, light settings) on 16 vCPUs (AMD EPYC), summing to 25 min.", "r²SCAN single point with band energies (24 atoms, 288 k-points, bands at 224 k-points, spin-polarised): 84 s on 16 vCPUs (AMD EPYC).", "Together these used 11 vCPU-hours."]}}